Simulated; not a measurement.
{"formula": "BaCuNiF7", "space_group": "C2", "property": "surface energy and band edges", "of": {"face": "(0 2 1)", "terminations": ["2 F, with F at 0.31 Å beneath it as cut", "2 F, with F at 0.10 Å beneath it as cut"]}, "method": {"name": "r²SCAN+U (U = 2.4 eV on Ni) on a slab, with HSE06 for the band edges that are marked so", "program": "dft"}, "notes": ["The slab's two sides differ, so its energy and stress are their means, and any pair of numbers is in the order of the terminations.", "With a U, the d or f electrons at a face may have several states, and no other was sought.", "The slab is bare and stoichiometric. A learned potential (PET-OMat) chose its cut and starting positions, from which r²SCAN+U relaxed it, with its middle held.", "The remaining notes are on the crystal's structure and ground state.", "r²SCAN+U can choose the wrong magnetic order, or give one to a crystal that really has none."], "caution": "Some of these results are doubtful; see the notes after them.", "structure": {"cell": {"a": 10.702, "b": 9.785, "c": 5.472, "beta": 117.38}, "sites": [["Ba", "2a", 0, 0, 0], ["Ba", "2b", 0, 0.3637, 0.5], ["Cu", "4c", 0.1863, 0.5707, 0.1291], ["Ni", "4c", 0.1894, 0.7933, 0.6322], ["F", "2a", 0, 0.4929, 0], ["F", "2b", 0, 0.8766, 0.5], ["F", "4c", 0.1243, 0.2244, 0.2594], ["F", "4c", 0.1261, 0.6337, 0.7671], ["F", "4c", 0.1312, 0.7286, 0.2496], ["F", "4c", 0.1352, 0.1375, 0.7649], ["F", "4c", 0.2443, 0.4722, 0.469], ["F", "4c", 0.2429, 0.4056, 0.0137]], "relaxed_in": "r²SCAN+U (U = 2.4 eV on Ni)", "starting_structure": "a guess, made by putting other elements into another crystal's structure, and relaxing or resizing it with learned potentials", "slab": {"atoms": 200, "thickness_A": 17.2, "surface_cell": {"a": 10.7, "b": 14.68, "gamma": 70.0}}}, "values": {"mean_surface_energy_J_per_m2": null, "ionisation_energy_eV": null, "electron_affinity_eV": null}, "ground_state": {"method": "r²SCAN+U", "program": "dft", "energy_above_hull_meV_per_atom": 0, "magnetic_order": "antiferromagnetic"}, "notes_on_the_results": {"notes": ["Those differ slightly, which adds to the error of any difference between the runs, and can by itself fail a check.", "The slab, or the cell that it's set against, may not have kept the crystal's state of spins and orbitals, since the slab has under a quarter of that cell's gap. So its figures are unreliable, and none is given as a value.", "The cut breaks 10.8 Ba–F (2.62 to 3.02 Å), 2.7 Cu–F (1.88 to 1.93 Å) and 2.7 Ni–F (1.98 to 2.05 Å) bonds per nm², for the two new faces together.", "The remaining notes are on the crystal's structure and ground state.", "The crystal has moments on Cu, which has no U, and in our tests on such compounds the gap in r²SCAN+U was typically a third of HSE06's."], "on_the_method": {"known_error": "None applies, since it gives no value."}}, "run_times": {"this_property": ["The learned potential PET-OMat, first guess at the structure, which DFT may not use (40 atoms): 11 s on 4 vCPUs (AMD EPYC).", "The learned potential PET-OMat, screening and relaxations of candidate slabs, 5 runs: from 13 s (at most 96 atoms) to 9.0 min (at most 200 atoms, 10 faces) on 16 vCPUs (AMD EPYC), summing to 17 min.", "r²SCAN+U single point, 17 runs (spin-polarised): from 61 s (40 atoms, 72 k-points) to 24 min (240 atoms, 6 k-points, cell with vacuum) on 16 vCPUs (AMD EPYC), summing to 2.3 h.", "r²SCAN+U single point, 7 runs (spin-polarised, cell with vacuum): from 12 min (160 atoms, 18 k-points) to 41 min (240 atoms, 18 k-points) on 32 vCPUs, summing to 2.8 h.", "r²SCAN+U relaxation in a fixed cell, 2 runs (6 k-points, spin-polarised, cell with vacuum): 1.7 h (120 atoms, 9 steps) and 4.4 h (160 atoms, 12 steps) on 32 vCPUs.", "r²SCAN+U relaxation in a fixed cell, 5 runs (spin-polarised, cell with vacuum): from 9.6 min (120 atoms, 21 k-points, 5 steps) to 22 min (200 atoms, 12 k-points, 6 steps) on 32 vCPUs (AMD EPYC), summing to 73 min.", "r²SCAN+U relaxation in a fixed cell, 2 runs (80 atoms, spin-polarised, cell with vacuum): 2.8 min (10 k-points, 6 steps) and 4.9 min (21 k-points, 5 steps) on 16 vCPUs (AMD EPYC).", "r²SCAN+U single point with band energies, 2 runs (spin-polarised, cell with vacuum): 35 min (200 atoms, 24 k-points, bands at 14 k-points) and 37 min (240 atoms, 18 k-points, bands at 9 k-points) on 32 vCPUs (AMD EPYC).", "r²SCAN+U single point with band energies, 3 runs (spin-polarised): from 22 s (40 atoms, 16 k-points, bands at 1 k-point) to 20 min (120 atoms, 40 k-points, bands at 22 k-points, cell with vacuum) on 16 vCPUs (AMD EPYC), summing to 21 min.", "HSE06 single point with band energies (40 atoms, 16 k-points, bands at 1 k-point, spin-polarised): 90 s on 32 vCPUs (AMD EPYC).", "HSE06 single point (120 atoms, 4 k-points, spin-polarised, cell with vacuum): 25 min on 16 vCPUs (AMD EPYC).", "HSE06 single point (80 atoms, 8 k-points, spin-polarised, cell with vacuum): 15 min on 32 vCPUs (AMD EPYC).", "r²SCAN+U relaxation in a fixed cell, with its SCF unconverged, 2 runs (160 atoms, 6 k-points, spin-polarised, cell with vacuum): 87 min to 2.7 h each on 32 vCPUs (Intel Xeon).", "r²SCAN+U relaxation in a fixed cell, out of memory (160 atoms, 6 k-points, spin-polarised, cell with vacuum): 23 s on 32 vCPUs (AMD EPYC).", "Together these used 561 vCPU-hours.", "These runs were for 6 cuts of its faces together."]}}